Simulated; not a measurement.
{"material": "amorphous As₂₄Te₇₆", "family": "selector and phase-change alloys", "design": {"base": "Te", "second": "As", "second_percent": 24, "third": null, "third_percent": 0, "fourth": null, "fourth_percent": 0}, "nominal_atomic_percent": {"As": 24.0, "Te": 76.0}, "method": "One cell of this glass, which learned potentials quenched from the melt and DFT then relaxed. One cell's values scatter about the glass's. The melts were cooled under a load, which was chosen to bring six trial glasses near their measured densities. So fast a quench leaves more disorder than a real glass has, and the composition may really crystallise or unmix. VASP then calculated the cells in r²SCAN+rVV10 at one k-point, without spin. A cell counts as relaxed if no force is over 0.15 eV/Å. A learned potential proposes how the ions follow a strain or a field, and directions in which it slides are pinned. That can leave one cell's modulus a fifth too high. The moduli are Voigt's averages, an upper bound. Neighbours are counted within 0.4 Å of the sum of their covalent radii but not across four-membered rings, and their means are over the atoms. The mean bond length averages each kind of bond's median. The formation energy is from the elements' crystals and molecules, whose runs had their own cutoff and k-meshes, with no correction. The electrons' responses are plain r²SCAN's. The spectrum is of independent electrons on a finer mesh, with the empty bands raised by HSE06's shift. Tauc's line is fitted where α is 100,000 to 400,000 per cm. The index is at 1550 nm, from that spectrum alone. The index leaves out the defects' absorption, below the Tauc gap or under 0.25 eV in r²SCAN. A nearly gapless cell's index can be a fifth from the others'.", "check_against_measurements": {"summary": "Against measurements on chalcogenide films and glasses, this method's mean error, and its root-mean-square error in a change, were: density 3% low and 4% (32 cases, and 1 with no value); Young's modulus 14% low and 20% (32 cases); index 7% high and 11% (18 cases); dielectric constant κ 4% high and 24% (8 cases, and 2 with no value); Tauc gap 22% low and 29% (27 cases). Over amorphous materials of all sorts, they were 1% high and 2% for 50 bond lengths, and 1% high and 13% for 53 coordination numbers. Between like materials the Tauc gap did no better than predicting no change. There were too few cases to judge dielectric constant κ. No formation energy or thermal conductivity was compared.", "properties": {"density": {"bar": "met", "least_change_taken_as_resolved": "10%"}, "Young's modulus": {"bar": "missed, with an error in a change of 20%, against a bar of 13% and 44% for predicting no change", "least_change_taken_as_resolved": "22%"}, "refractive index": {"bar": "missed, with an error in a change of 11%, against a bar of 3.5% and 22% for predicting no change", "least_change_taken_as_resolved": "13%"}, "mean bond length": {"bar": "missed, with an error in a change of 2.7% among films, against a bar of 2% and 22% for predicting no change", "least_change_taken_as_resolved": "4%"}, "mean coordination number": {"bar": "missed, with an error in a change of 13% (15% among films), against a bar of 10% and 69% for predicting no change", "least_change_taken_as_resolved": "17%"}}, "failed": {"Tauc gap, between like materials": "an error in a change of 29%, against a bar of 9% and 24% for predicting no change"}}, "atoms_in_the_cell": {"As": 24, "Te": 76}, "density_g_per_cm3": 5.47, "youngs_modulus_gpa": 17.475, "mean_coordination": 2.34, "mean_bond_length_angstrom": 2.719, "formation_energy_ev_per_atom": 0.122, "bulk_modulus_gpa": 16.345, "shear_modulus_gpa": 6.61, "failures": [], "structure_from_the_learned_potential": {"cubic_cell_side_angstrom": 14.87, "positions_angstrom": {"As": [[12.44, 7.678, 8.896], [14.728, 7.306, 5.79], [4.992, 4.45, 4.573], [5.184, 1.333, 11.496], [8.136, 0.198, 8.721], [6.767, 9.154, 7.356], [8.604, 6.543, 2.939], [1.499, 13.154, 5.001], [11.906, 9.747, 14.141], [1.607, 1.589, 8.663], [14.428, 8.122, 11.786], [5.433, 5.389, 8.213], [8.596, 6.028, 8.532], [0.34, 1.307, 6.569], [8.988, 8.136, 7.312], [8.861, 7.438, 0.686], [5.777, 11.735, 13.6], [1.012, 3.716, 3.893], [5.789, 8.134, 5.353], [6.419, 5.873, 5.987], [10.678, 3.631, 1.362], [6.532, 2.473, 4.888], [3.355, 13.763, 14.0], [6.625, 14.394, 2.113]], "Te": [[0.764, 5.827, 11.503], [4.286, 9.465, 1.704], [2.822, 5.155, 7.789], [5.569, 7.851, 9.314], [13.256, 11.374, 0.861], [2.709, 2.231, 1.575], [11.063, 5.175, 8.579], [8.922, 0.651, 2.863], [7.272, 13.86, 13.028], [13.866, 7.969, 14.33], [8.663, 12.162, 11.166], [9.787, 9.507, 9.399], [14.832, 13.136, 7.177], [3.744, 3.526, 10.94], [13.165, 0.074, 13.471], [14.488, 6.026, 8.783], [4.394, 12.002, 11.322], [11.104, 11.318, 7.615], [3.335, 8.989, 6.136], [8.233, 6.981, 10.97], [9.301, 0.328, 6.377], [7.544, 2.476, 11.853], [14.333, 13.53, 3.334], [5.876, 14.281, 4.625], [4.969, 2.392, 7.04], [3.353, 9.038, 13.803], [10.759, 0.432, 12.041], [7.305, 11.884, 1.866], [2.609, 14.04, 1.689], [7.598, 9.954, 12.98], [14.424, 2.032, 2.331], [10.81, 6.601, 12.196], [1.407, 10.986, 14.076], [12.651, 3.611, 14.444], [14.379, 2.206, 10.146], [2.5, 5.776, 14.172], [11.232, 3.771, 12.059], [11.174, 5.64, 5.579], [1.651, 9.741, 11.352], [6.436, 11.855, 9.413], [1.697, 0.167, 12.464], [1.914, 13.861, 9.005], [9.313, 1.473, 0.254], [4.071, 11.636, 6.934], [0.164, 8.027, 3.234], [6.394, 7.972, 14.807], [10.029, 12.427, 3.188], [2.046, 11.121, 2.099], [5.562, 14.745, 8.148], [4.848, 5.441, 12.582], [12.37, 1.528, 8.366], [8.706, 5.16, 14.31], [8.198, 2.777, 9.14], [12.214, 13.483, 5.085], [12.196, 10.95, 11.8], [11.491, 13.486, 0.787], [2.533, 0.73, 5.204], [2.453, 6.215, 5.279], [14.677, 5.392, 2.269], [5.097, 0.969, 14.128], [12.099, 8.184, 6.22], [13.946, 10.099, 8.933], [6.983, 3.699, 1.199], [8.394, 9.011, 3.83], [14.379, 12.893, 12.065], [11.254, 6.396, 2.702], [8.659, 12.254, 6.632], [11.88, 2.358, 3.441], [10.977, 9.752, 2.959], [5.465, 11.539, 4.425], [0.293, 9.877, 6.403], [8.82, 3.246, 5.954], [14.406, 3.762, 6.089], [11.487, 14.092, 9.639], [1.735, 3.031, 13.979], [5.268, 5.687, 2.236]]}}, "structure_relaxed_by_dft": {"cubic_cell_side_angstrom": 15.168, "positions_angstrom": {"As": [[12.533, 7.519, 8.936], [14.946, 7.628, 5.749], [5.042, 4.69, 4.71], [5.13, 1.385, 11.829], [8.281, 0.466, 8.898], [6.743, 9.439, 7.546], [8.897, 6.697, 2.869], [1.501, 13.284, 5.3], [12.124, 9.987, 14.553], [1.964, 1.61, 8.708], [14.478, 8.606, 11.875], [5.351, 5.641, 8.359], [8.746, 6.304, 8.669], [0.359, 1.254, 6.801], [9.215, 8.466, 7.515], [9.143, 7.329, 0.478], [5.962, 11.8, 13.658], [0.948, 3.727, 3.848], [5.762, 8.361, 5.52], [6.44, 6.13, 6.19], [10.706, 3.653, 1.418], [6.432, 2.609, 4.907], [3.467, 13.759, 14.27], [6.875, 14.691, 2.162]], "Te": [[0.525, 6.276, 11.459], [4.589, 9.859, 1.741], [2.783, 5.199, 7.849], [5.6, 8.034, 9.475], [13.551, 11.498, 1.037], [2.342, 2.112, 1.163], [11.089, 5.14, 8.64], [9.167, 0.622, 3.044], [7.212, 14.081, 13.123], [14.08, 8.137, 14.417], [8.942, 12.685, 11.383], [10.098, 9.773, 9.6], [0.152, 13.282, 7.588], [3.825, 3.633, 11.187], [13.483, 0.064, 13.906], [14.722, 6.021, 8.769], [4.862, 11.376, 11.301], [11.375, 11.57, 7.837], [3.309, 9.09, 6.329], [8.622, 7.038, 11.218], [9.373, 0.686, 6.513], [7.562, 2.39, 12.141], [14.618, 13.746, 3.655], [5.802, 14.394, 4.554], [4.922, 2.323, 7.114], [3.623, 9.048, 14.377], [11.119, 0.389, 12.455], [7.726, 12.234, 1.838], [2.684, 14.106, 1.648], [8.129, 10.332, 13.379], [14.601, 2.188, 2.274], [11.218, 6.82, 12.173], [1.614, 11.016, 14.337], [12.737, 3.749, 14.856], [0.15, 2.266, 10.5], [2.286, 5.873, 14.432], [11.481, 4.02, 12.413], [11.423, 5.643, 5.521], [1.323, 10.394, 11.613], [6.911, 12.157, 9.486], [1.837, 14.992, 12.683], [2.341, 14.144, 9.0], [9.572, 1.399, 0.41], [4.586, 11.576, 6.909], [0.358, 8.158, 3.211], [6.82, 8.334, 14.969], [10.325, 12.68, 3.389], [2.342, 11.348, 2.415], [5.767, 15.024, 8.267], [4.701, 5.546, 12.935], [13.008, 1.962, 9.031], [8.547, 4.996, 14.601], [7.932, 3.025, 9.463], [12.455, 13.815, 5.318], [12.315, 11.217, 12.276], [11.921, 13.706, 1.026], [2.332, 0.648, 5.123], [2.275, 6.375, 5.397], [14.848, 5.526, 2.398], [4.894, 0.964, 14.443], [12.057, 8.236, 6.39], [14.133, 9.996, 8.946], [6.982, 3.662, 1.313], [8.589, 9.121, 3.862], [14.77, 13.104, 12.509], [11.525, 6.588, 2.771], [9.009, 12.76, 6.94], [11.977, 2.498, 3.483], [11.173, 9.983, 3.027], [6.128, 11.649, 4.335], [0.274, 10.089, 6.501], [8.642, 3.468, 6.021], [14.662, 3.589, 6.063], [11.954, 14.757, 9.95], [1.282, 3.313, 14.1], [5.493, 5.803, 2.345]]}}, "run_times": ["melt and quench on a learned NEP in LAMMPS, and an anneal on PET-MAD-S 1.6, 6 runs (100 atoms): 1,026 to 1,107 s each on 4 vCPUs (AMD EPYC).", "r²SCAN+rVV10 relaxation in VASP, 6 runs (100 atoms): 1,043 to 3,271 s each on 16 vCPUs (AMD EPYC, Intel Xeon).", "r²SCAN response to a field in VASP (100 atoms): 10,950 s on 16 vCPUs (AMD EPYC).", "r²SCAN+rVV10 force constants in VASP (100 atoms): 1,281 s on 16 vCPUs (Intel Xeon).", "r²SCAN+rVV10 elastic constants in VASP, 6 runs (100 atoms): 1,040 to 2,381 s each on 16 vCPUs (AMD EPYC, Intel Xeon).", "HSE06 levels in VASP, 4 runs (100 atoms): 263 to 398 s each on 16 vCPUs (AMD EPYC, Intel Xeon).", "r²SCAN optical spectrum in VASP, 4 runs (100 atoms): 562 to 887 s each on 16 vCPUs (AMD EPYC).", "r²SCAN response to a field in VASP, with no result, 3 runs: 68 to 173 s each on 16 vCPUs (AMD EPYC, Intel Xeon)."]}